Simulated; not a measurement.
{"formula": "K3NaTh2Te6", "space_group": "C2/m", "property": "Bader charges", "method": {"name": "r²SCAN+rVV10, with Bader's analysis of the density", "program": "our DFT code", "known_error": "In our tests on over 100 crystals, our DFT code's and VASP's mean charges of an element differed by 0.01 e in the median, and by about 0.3 e at most, in perchlorates, where our DFT code's match a calculation with all the electrons."}, "notes": ["A Bader charge is not an oxidation state: in a salt it's usually smaller, and in an alloy it also counts how the atoms share the space.", "Our own script averages the atoms' charges, and gives any maximum of the density on a bond between two like atoms of a non-metal or metalloid to those atoms.", "The values leave out spin–orbit coupling.", "The remaining notes are on the crystal's structure and ground state.", "The gap in r²SCAN+rVV10 is typically 20 to 30% too narrow, by our tests."], "structure": {"cell": {"a": 20.973, "b": 4.61, "c": 9.677, "beta": 107}, "sites": [["K", "2a", 0, 0, 0], ["K", "4i", 0.3416, 0, 0.6711], ["Na", "2c", 0, 0, 0.5], ["Th", "4i", 0.34, 0, 0.1789], ["Te", "4i", 0.1689, 0, 0.6094], ["Te", "4i", 0.1768, 0, 0.0599], ["Te", "4i", 0.488, 0, 0.2569]], "relaxed_in": "r²SCAN+rVV10", "starting_structure": "a calculated one from the Alexandria database"}, "values": {"mean_charges_e": {"K": 0.8, "Na": 0.86, "Th": 2.06, "Te": -1.23}, "mean_basin_volumes_Å3": {"K": 22.7, "Na": 10.5, "Th": 24.5, "Te": 53.3}}, "ground_state": {"method": "r²SCAN+rVV10", "program": "our DFT code", "energy_above_hull_meV_per_atom": 30, "magnetic_order": "none"}, "run_times": {"this_property": ["Our DFT code, r²SCAN+rVV10 single point with Bader charges (12 atoms, 96 k-points): 17 s on 16 vCPUs (Intel Xeon)."]}}